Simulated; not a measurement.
{"formula": "Ba4SbBr3", "space_group": "P2/c", "property": "Mössbauer parameters", "of": {"nucleus": "121Sb"}, "method": {"name": "r²SCAN+rVV10", "program": "dft", "known_error": "In our tests its isomer shifts missed 16 measured ones by 0.5 mm/s on average, and its quadrupole couplings missed 83 measured ones of various elements, three of them Sb's, by 10% in the median."}, "notes": ["The parameters are for atoms at rest. Velocities are for the γ ray of 37.13 keV. The coupling is eQVzz, for the ground level's tabulated quadrupole moment Q of −543 mb (Stone, IAEA, INDC(NDS)-0833, 2021).", "The isomer shift is against InSb, from the density at the nucleus by a straight line that is fitted to the measured shifts of 16 sites. In our tests that line put InSb itself at +0.47 mm/s, and not at zero. How well it ranks similar crystals hasn't been tested.", "Spin–orbit coupling is left out, which can move the gradients at and beside Sb. In our tests it moved some heavy elements' by next to nothing, and Bi's in Bi₂Se₃ by over half."], "values": {"sites": {"Sb": {"isomer_shift_mm_per_s": 1.08, "quadrupole_coupling_mm_per_s": 0.93, "Vzz_1e21_V_per_m2": -2.13, "asymmetry": 0.61, "Vzz_axis": "along c"}}}, "structure": {"cell": {"a": 8.161, "b": 9.51, "c": 8.303, "beta": 109.64}, "sites": [["Ba", "4g", 0.2458, 0.1226, 0.4979], ["Ba", "4g", 0.2518, 0.3785, 1.0012], ["Sb", "2e", 0, 0.8662, 0.25], ["Br", "2e", 0, 0.3762, 0.25], ["Br", "2f", 0.5, 0.126, 0.25], ["Br", "2f", 0.5, 0.6283, 0.25]], "relaxed_in": "r²SCAN+rVV10", "starting_structure": "a calculated one from the Alexandria database"}, "ground_state": {"method": "r²SCAN+rVV10", "program": "dft", "energy_above_hull_meV_per_atom": 29, "magnetic_order": "none"}, "notes_on_the_results": {"notes": ["By Löwdin's projections, Sb's valence shell holds 1.49 s and 3.95 p electrons, of which the p orbital along the axis of Vzz holds 1.32 electrons, and the two across it 1.32 each on average. These counts move charge from anions to cations, so they compare only between sites with like neighbours, and to about 0.03 electron. In our tests an imbalance of under 0.2 electron followed the gradient poorly. In a few test crystals an s electron was worth about −19 mm/s of shift, and a p electron +1."]}, "run_times": {"this_property": ["r²SCAN+rVV10 single point with electric field gradients, 2 runs (16 atoms): 23 s (144 k-points) and 57 s (320 k-points) on 16 vCPUs (Intel Xeon).", "r²SCAN+rVV10 single point (16 atoms, 144 k-points): 68 s on 16 vCPUs (Intel Xeon).", "Together these used 39 vCPU-minutes."]}}